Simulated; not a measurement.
{"formula": "KNa3Au2Sb2", "space_group": "Pm", "property": "band gap", "method": {"name": "HSE06, without phonons or spin–orbit coupling, but for the values that name the coupling", "program": "dft", "known_error": "In our tests on 27 semiconductors to which it gave under 1 eV, HSE06 missed the measured gap by 0.2 eV on average."}, "notes": ["The change that spin–orbit coupling makes to the gap is from HSE06 made self-consistent with it.", "In our tests on 16 gaps under 4 eV, HSE06 with the coupling was 0.2 eV narrower than measured on average, and it can be 1 eV narrower in an ionic crystal.", "Coordinates of k are in the reciprocal axes of the conventional cell."], "values": {"band_gap_eV": 0.77, "gap_type": "indirect", "valence_top_at": "zone-boundary point k = (0.5, 0, −0.5)", "conduction_bottom_at": "Γ", "least_direct_gap_eV": 1.04, "least_direct_gap_at": "zone-boundary point k = (0.5, 0, −0.5)", "band_gap_with_spin_orbit_eV": 0.68, "least_direct_gap_with_spin_orbit_eV": 0.94}, "structure": {"cell": {"a": 5.863, "b": 5.923, "c": 6.429, "beta": 103.01}, "sites": [["K", "1a", 0, 0, 0], ["Na", "1a", 0.3685, 0, 0.6616], ["Na", "1b", 0.071, 0.5, 0.3189], ["Na", "1b", 0.699, 0.5, 0.6452], ["Au", "2c", 0.5422, 0.2531, 0.1614], ["Sb", "1a", 0.8106, 0, 0.4618], ["Sb", "1b", 0.2622, 0.5, 0.8605]], "relaxed_in": "r²SCAN+rVV10", "starting_structure": "a calculated one from the Open Quantum Materials Database"}, "ground_state": {"method": "r²SCAN+rVV10", "program": "dft", "energy_above_hull_meV_per_atom": 18, "band_gap_eV": 0.58, "band_gap_with_spin_orbit_eV": 0.47, "magnetic_order": "none"}, "run_times": {"this_property": ["HSE06 single point with band energies, 2 runs (8 atoms): 7 s (3×3×3 k-mesh, bands at 1 k-point) and 18 s (72 k-points, bands at 5 k-points) on 16 vCPUs (Intel Xeon).", "HSE06+SOC single point with band energies (8 atoms, 3×3×3 k-mesh, bands at 1 k-point): 42 s on 16 vCPUs (AMD EPYC).", "Together these used 18 vCPU-minutes."]}}